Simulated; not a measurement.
{"formula": "Li2MnO2", "space_group": "P-3m1", "property": "band gap and magnetic moments under pressure", "method": {"name": "r²SCAN+U (U = 1.7 eV on Mn), from cells of slightly less and more volume with the shape and atoms relaxed, at 0 K", "program": "dft", "known_error": "In our tests of r²SCAN on nine mostly stiff crystals without moments, the gap's dE/d ln V was on average 1.0 eV from the measured one and its dE/dP 7 meV per GPa, though a soft crystal's error per GPa can be many times that, and those tests say nothing of a magnet's slopes."}, "notes": ["The remaining notes are on the crystal's structure and ground state.", "A non-collinear magnetic order, of which none was calculated, may be lower.", "In our tests on oxides of divalent Mn or Ni, the gap in r²SCAN with a U was mostly too narrow, by up to 1.8 eV.", "r²SCAN+U can choose the wrong magnetic order, or give one to a crystal that really has none."], "caution": "The crystal's structure or ground state is in some doubt; see the notes after the results.", "values": {"gap_slope_with_pressure_meV_per_GPa": 34.6, "gap_slope_with_log_volume_eV": -3.99, "least_direct_gap_slope_with_log_volume_eV": -3.8, "log_moment_slope_with_log_volume": 0.07, "hydrostatic_bulk_modulus_GPa": 115}, "structure": {"cell": {"a": 3.169, "c": 5.268}, "sites": [["Li", "2d", "1/3", "2/3", 0.3703], ["Mn", "1a", 0, 0, 0], ["O", "2d", "1/3", "2/3", 0.7519]], "relaxed_in": "r²SCAN+U (U = 1.7 eV on Mn)", "starting_structure": "a measured one from the Crystallography Open Database"}, "ground_state": {"method": "r²SCAN+U", "program": "dft", "energy_above_hull_meV_per_atom": 6, "band_gap_eV": 3.4, "magnetic_order": "antiferromagnetic"}, "notes_on_the_results": {"notes": ["With 2% less and more volume (steps of 0.02 in ln V), and the shape and atoms relaxed, in the same magnetic order, the pressure changes by +2.41 and −2.21 GPa, which is a bulk modulus of 115 GPa. Each 1% of volume changes a by 0.32% and c by 0.36%.", "The r²SCAN+U gap changes by +81 meV when squeezed and by −79 meV when stretched, so dE/d ln V is −3.99 eV and dE/dP is 34.6 meV per GPa.", "The least direct gap changes by +77 meV when squeezed and by −75 meV when stretched, so its dE/d ln V is −3.80 eV and its dE/dP is 32.9 meV per GPa.", "The integral of the spin density's size, which is 0.97 μB per atom, changes by −0.15% when squeezed and by +0.14% when stretched, so d ln m/d ln V is 0.07.", "The remaining notes are on the crystal's structure and ground state.", "In its magnetic order, a distortion shifts atoms by up to 0.02 Å, which is averaged out in the structure that is given."]}, "run_times": {"this_property": ["r²SCAN+U relaxation in a fixed cell, 7 runs (20 atoms, 216 k-points, spin-polarised): from 14 s (1 step) to 29 s (4 steps) on 16 vCPUs (AMD EPYC), summing to 2.2 min.", "r²SCAN+U single point with band energies, 3 runs (20 atoms, 216 k-points, bands at 47 k-points, spin-polarised): 11 to 15 s each on 16 vCPUs (AMD EPYC), summing to 38 s.", "Together these used 46 vCPU-minutes."]}}